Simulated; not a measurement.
{"formula": "TeSe2", "space_group": "R-3m", "property": "phonon spectrum", "method": {"name": "harmonic phonons by finite displacements in r²SCAN+rVV10", "program": "Our DFT code for the forces and phonopy 4.13 for the interpolation, with our own scripts for the force constants and sums", "known_error": "In our tests of r²SCAN, 11 of 136 crystals with a measured structure had an imaginary mode, and in 7 crystals whose lowest mode was at 20i to 73i cm⁻¹, VASP's lay within 9 cm⁻¹ of it."}, "notes": ["The force constants are from frozen waves at 8 distinct wavevectors, on a superlattice that is at least 15 Å across.", "The LO–TO splitting is from Born charges and ε∞ found by perturbation theory in our DFT code with r²SCAN.", "The zone's boundary is listed only where a wave doubles the cell.", "A negative frequency is an imaginary one.", "Wavevectors q are in the reciprocal axes of the conventional cell.", "The values leave out spin–orbit coupling."], "caution": "Some of these results are doubtful; see the notes after them.", "values": {"has_imaginary_modes": true, "most_imaginary_frequency_cm-1": -15, "most_imaginary_at": "q = (0, 0, 3/2)", "highest_frequency_cm-1": 228, "optical_frequencies_at_gamma_cm-1": [71, 71, 138, 138, 165, 226], "frequencies_at_zone_boundary_cm-1": {"q = (0, 0, 3/2)": [-15, -15, 38, 64, 64, 138, 138, 165, 228], "q = (1/2, 0, 1/2)": [29, 50, 70, 72, 108, 128, 132, 149, 206], "q = (0, 1/2, 1)": [48, 49, 73, 76, 105, 128, 133, 151, 202]}, "dispersion_cm-1": {"(ζ, 0, 0)": {"ζ = 0": [0, 0, 0, 71, 138, 138, 165, 189, 226], "ζ = 1/8*": [-17, 28, 52, 69, 133, 135, 162, 188, 218], "ζ = 3/8*": [31, 48, 60, 90, 100, 134, 144, 153, 204], "ζ = 3/4": [32, 37, 48, 77, 117, 134, 155, 172, 205], "ζ = 9/8*": [31, 33, 45, 60, 133, 134, 158, 167, 219], "ζ = 3/2": [48, 49, 73, 76, 105, 128, 133, 151, 202]}, "(ζ, ζ, 0)": {"ζ = 0": [0, 0, 0, 71, 138, 138, 165, 189, 226], "ζ = 1/6*": [19, 55, 76, 80, 121, 127, 151, 182, 186], "ζ = 1/4": [25, 50, 88, 95, 122, 129, 145, 153, 184], "ζ = 1/3*": [-39, 54, 96, 99, 131, 133, 146, 164, 167], "ζ = 1/2": [48, 49, 73, 76, 105, 128, 133, 151, 202]}, "(0, 0, ζ)": {"ζ = 0": [0, 0, 0, 71, 71, 138, 138, 165, 226], "ζ = 3/8*": [-6, -6, 15, 70, 70, 138, 138, 165, 227], "ζ = 3/4*": [-11, -11, 27, 68, 68, 138, 138, 165, 227], "ζ = 9/8*": [-14, -14, 35, 65, 65, 138, 138, 165, 228], "ζ = 3/2": [-15, -15, 38, 64, 64, 138, 138, 165, 228]}}, "density_of_states": {"bin_width_cm-1": 20, "percent_of_modes": [1, 7, 15, 10, 10, 6, 18, 15, 5, 7, 4, 1], "percent_imaginary": 1.3}, "mean_frequency_cm-1": null, "zero_point_energy_meV_per_atom": null, "vibrational_entropy_J_per_K_mol_atoms": null, "isochoric_heat_capacity_J_per_K_mol_atoms": null}, "structure": {"cell": {"a": 3.92, "c": 20.69}, "sites": [["Te", "3a", 0, 0, 0], ["Se", "6c", 0, 0, 0.4141]], "relaxed_in": "r²SCAN+rVV10", "starting_structure": "a calculated one from the Open Quantum Materials Database"}, "ground_state": {"method": "r²SCAN+rVV10", "program": "our DFT code", "energy_above_hull_meV_per_atom": 48, "magnetic_order": "none"}, "notes_on_the_results": {"notes": ["There are imaginary modes at 1 of the 8 wavevectors that were calculated. The lowest calculated mode is 15i cm⁻¹ at q = (0, 0, 3/2). It has 64% of its kinetic energy on Se and 36% on Te, and moves the atoms mostly perpendicular to c. Se moves furthest. So the crystal would probably distort at 0 K, unless zero-point motion prevents it. Heat can make such a structure stable, which harmonic phonons can't show. The interpolation between the waves goes down to 39i cm⁻¹, which may be its own error.", "The optical frequencies at Γ are without the shift of the longitudinal modes, which takes none above the highest.", "The sums over the modes don't count as values, since they need every mode to be real. With every imaginary mode, which is 1.3% of all, taken as a real one of the same size, the sums over the zone give a mean frequency of 110 cm⁻¹, a zero-point energy of 20.4 meV per atom, and at 298 K an entropy of 45.1 and a heat capacity of 24.2 J/(K·mol of atoms).", "The dispersion's lines are in the reciprocal axes of the conventional cell, and run from Γ up to the wave that doubles the primitive cell. A point with * is interpolated, which is least sure for the lowest branches, and can make a real mode imaginary. At ζ = 0 the longitudinal modes have their shift for that direction. A mode with * that lies below the lowest calculated one may be the interpolation's own error. Here the interpolation may well make the lowest modes too soft.", "The remaining notes are on the crystal's structure and ground state.", "The crystal lies 48 meV per atom above another structure of this formula, one from the Materials Project in space group C2, whose strongest bonds, judged by their lengths, form chains.", "In r²SCAN+rVV10, a gap as narrow as this crystal's is often half the real one, or less."]}, "run_times": {"this_property": ["Our DFT code, r²SCAN+rVV10 single point, 5 runs (3 atoms, 800 k-points): 13 to 39 s each on 4 vCPUs (AMD EPYC), summing to 2.8 min.", "Our DFT code, r²SCAN+rVV10 single point, 22 runs: from 18 s (6 atoms, 400 k-points) to 57 s (12 atoms, 200 k-points) on 16 vCPUs (AMD EPYC), summing to 11 min.", "Our DFT code, r²SCAN DFPT permittivity and Born charges with their ground state (3 atoms, 500 k-points, further k-points of its own for the field's response): 2.1 min on 4 vCPUs (AMD EPYC).", "phonopy, phonon spectrum and thermal properties from given force constants (3 atoms): 1 s on 4 vCPUs (Intel Xeon).", "phonopy, phonon density of states from given force constants (3 atoms): 1 s on 4 vCPUs (Intel Xeon).", "phonopy, phonon dispersion from given force constants (3 atoms): 1 s on 4 vCPUs (Intel Xeon).", "Together these used 3.3 vCPU-hours."]}}